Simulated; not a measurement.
{"formula": "CsSb2Se4", "space_group": "P-1", "property": "Bader charges", "method": {"name": "r²SCAN+rVV10, with Bader's analysis of the density", "program": "our DFT code", "known_error": "In our tests on over 100 crystals, our DFT code's and VASP's mean charges of an element differed by 0.01 e in the median, and by about 0.3 e at most, in perchlorates, where our DFT code's match a calculation with all the electrons."}, "notes": ["Sites are numbered by element in the order of the structure's list, and are given only where an element's atoms differ by 0.05 e or more.", "A Bader charge is not an oxidation state: in a salt it's usually smaller, and in an alloy it also counts how the atoms share the space.", "Our own script averages the atoms' charges, and gives any maximum of the density on a bond between two like atoms of a non-metal or metalloid to those atoms.", "The values leave out spin–orbit coupling.", "The remaining notes are on the crystal's structure and ground state.", "Without spin–orbit coupling, a narrow gap in r²SCAN+rVV10 of a compound of Sb, Te, Hg or Tl can be too wide as well as too narrow."], "values": {"mean_charges_e": {"Cs": 0.8, "Sb": 0.96, "Se": -0.68}, "charges_of_unlike_sites_e": {"Sb1": 0.98, "Sb2": 0.93, "Se1": -0.75, "Se2": -0.74, "Se3": -0.76, "Se4": -0.47}, "mean_basin_volumes_Å3": {"Cs": 36.3, "Sb": 25.0, "Se": 32.8}}, "structure": {"cell": {"a": 6.565, "b": 7.056, "c": 9.86, "alpha": 80.4, "beta": 86.77, "gamma": 74.92}, "sites": [["Cs", "2i", 0.17, 0.1753, 0.0607], ["Sb", "2i", 0.1596, 0.1875, 0.5382], ["Sb", "2i", 0.4309, 0.6005, 0.6669], ["Se", "2i", 0.0858, 0.4845, 0.7097], ["Se", "2i", 0.214, 0.8489, 0.394], ["Se", "2i", 0.3269, 0.9338, 0.7617], ["Se", "2i", 0.3979, 0.5882, 0.0847]], "relaxed_in": "r²SCAN+rVV10", "starting_structure": "a calculated one from the Materials Project"}, "ground_state": {"method": "r²SCAN+rVV10", "program": "our DFT code", "energy_above_hull_meV_per_atom": 0, "magnetic_order": "none"}, "run_times": {"this_property": ["Our DFT code, r²SCAN+rVV10 single point with Bader charges (14 atoms, 100 k-points): 30 s on 16 vCPUs (AMD EPYC)."]}}